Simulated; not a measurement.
{"series": "Guests on sites of Ru at the intrinsic stacking fault on (1 1 1) in fcc Ru", "what_changes": "the guest", "about": "These values are gathered from the members' own records, and the series may have further members that aren't given here. A pair of members is compared in the methods that have both. The methods disagree on it if two put it in opposite orders, each by more than any stated margin, and it's otherwise too close to tell if one is within that margin. Signs are counted likewise. A percentage is null where the mean size is within the margin. Agreement between methods doesn't show that they're right.", "quantities": [{"quantity": "the segregation energy on the site nearest the fault's middle, in eV", "methods_and_checks": ["Each energy is against a site far from the fault, and is negative where the fault binds the guest. r²SCAN relaxed a member in our DFT code, with plane waves and PAW, and any other functional is a single point on that structure, scaled to its own volume but for HSE06 and TASK. No segregation energy has been checked directly. The changes that they imply in an intrinsic fault's energy missed their check against four measured alloys of Cu and Ag, with 5 to 10% of solute: all fell, as measured, but the median error was 75% (8 mJ/m²), and the three of Cu fell too far."], "members": [{"member": "V on a site of Ru", "r2SCAN": -0.034, "PBEsol": -0.048, "RPBE": -0.037}, {"member": "Cr on a site of Ru", "note": "r²SCAN in VASP gave no result, as its run crashed, or ran out of time or memory. In PBEsol the largest moments at the main sites are 0.1, 0, 0 and 0.65 μB, unlike r²SCAN's, so its energies are of another magnetic state. In RPBE the largest moments at the main sites are 1.43, 0, 1.25 and 1.56 μB, unlike r²SCAN's, so its energies are of another magnetic state.", "r2SCAN": 0.019, "PBEsol": -0.192, "RPBE": -0.127}, {"member": "Mn on a site of Ru", "note": "In PBEsol the largest moments at the main sites are 2.28, 1.27, 2.15 and 2.37 μB, unlike r²SCAN's, so its energies are of another magnetic state.", "r2SCAN": 0.196, "PBEsol": -0.028, "RPBE": 0.096}, {"member": "Co on a site of Ru", "note": "In PBEsol the largest moments at the main sites are 0, 0, 0 and 0 μB, unlike r²SCAN's, so its energies are of another magnetic state. In RPBE the largest moments at the main sites are 0.78, 0.43, 0.76 and 0.88 μB, unlike r²SCAN's, so its energies are of another magnetic state.", "r2SCAN": 0.098, "PBEsol": 0.063, "RPBE": 0.077}, {"member": "Ni on a site of Ru", "r2SCAN": 0.221, "PBEsol": 0.207, "RPBE": 0.205}], "agreement": {"margin": 0.01, "all methods": {"on_each_member's_sign": {"agree": 3, "disagree": 2}, "on_each_pair's_order": {"agree": 8, "disagree": 2}}, "PBEsol against r2SCAN": {"on_each_member's_sign": {"agree": 3, "disagree": 2}, "on_each_pair's_order": {"agree": 8, "disagree": 2}, "mean_difference": -0.0996, "mean_absolute_difference_as_percent_of_the_mean_size": 87.7, "mean_absolute_difference_in_changes_between_members_as_percent_of_their_mean_size": 89.8}, "RPBE against r2SCAN": {"on_each_member's_sign": {"agree": 4, "disagree": 1}, "on_each_pair's_order": {"agree": 9, "disagree": 1}, "mean_difference": -0.0572, "mean_absolute_difference_as_percent_of_the_mean_size": 50.4, "mean_absolute_difference_in_changes_between_members_as_percent_of_their_mean_size": 53.9}}}, {"quantity": "the segregation energy on the next site, 3.2 Å from the fault's middle, in eV", "methods_and_checks": ["Each energy is against a site far from the fault, and is negative where the fault binds the guest. r²SCAN relaxed a member in our DFT code, with plane waves and PAW, and any other functional is a single point on that structure, scaled to its own volume but for HSE06 and TASK. No segregation energy has been checked directly. The changes that they imply in an intrinsic fault's energy missed their check against four measured alloys of Cu and Ag, with 5 to 10% of solute: all fell, as measured, but the median error was 75% (8 mJ/m²), and the three of Cu fell too far."], "members": [{"member": "V on a site of Ru", "r2SCAN": 0.009, "PBEsol": -0.002, "RPBE": 0.004}, {"member": "Cr on a site of Ru", "note": "r²SCAN in VASP gave no result, as its run crashed, or ran out of time or memory. In PBEsol the largest moments at the main sites are 0.1, 0, 0 and 0.65 μB, unlike r²SCAN's, so its energies are of another magnetic state. In RPBE the largest moments at the main sites are 1.43, 0, 1.25 and 1.56 μB, unlike r²SCAN's, so its energies are of another magnetic state.", "r2SCAN": 0.011, "PBEsol": -0.037, "RPBE": -0.008}, {"member": "Mn on a site of Ru", "note": "In PBEsol the largest moments at the main sites are 2.28, 1.27, 2.15 and 2.37 μB, unlike r²SCAN's, so its energies are of another magnetic state.", "r2SCAN": 0.039, "PBEsol": 0.009, "RPBE": 0.027}, {"member": "Co on a site of Ru", "note": "In PBEsol the largest moments at the main sites are 0, 0, 0 and 0 μB, unlike r²SCAN's, so its energies are of another magnetic state. In RPBE the largest moments at the main sites are 0.78, 0.43, 0.76 and 0.88 μB, unlike r²SCAN's, so its energies are of another magnetic state.", "r2SCAN": 0.026, "PBEsol": 0.02, "RPBE": 0.02}, {"member": "Ni on a site of Ru", "r2SCAN": 0.054, "PBEsol": 0.053, "RPBE": 0.047}], "agreement": {"margin": 0.01, "all methods": {"on_each_member's_sign": {"agree": 2, "disagree": 1, "too_close_to_tell": 2}, "on_each_pair's_order": {"agree": 8, "disagree": 1, "too_close_to_tell": 1}}, "PBEsol against r2SCAN": {"on_each_member's_sign": {"agree": 2, "disagree": 1, "too_close_to_tell": 2}, "on_each_pair's_order": {"agree": 8, "disagree": 1, "too_close_to_tell": 1}, "mean_difference": -0.0192, "mean_absolute_difference_as_percent_of_the_mean_size": 69.1, "mean_absolute_difference_in_changes_between_members_as_percent_of_their_mean_size": 100.0}, "RPBE against r2SCAN": {"on_each_member's_sign": {"agree": 3, "disagree": 0, "too_close_to_tell": 2}, "on_each_pair's_order": {"agree": 8, "disagree": 0, "too_close_to_tell": 2}, "mean_difference": -0.0098, "mean_absolute_difference_as_percent_of_the_mean_size": 35.3, "mean_absolute_difference_in_changes_between_members_as_percent_of_their_mean_size": 28.8}}}]}